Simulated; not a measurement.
{"formula": "NaGe3P3", "space_group": "Pmc2_1", "property": "relaxed structure and ground state", "method": {"name": "PBE+D3", "program": "dft", "in_general": "The crystal is relaxed with density functional theory in a plane-wave PAW code, using PBE+D3, with spin. That is PBE, a GGA functional, with the D3(BJ) correction for dispersion forces. DFT starts from a learned potential's guess (PET-MAD or PET-OMat) where that lies near the starting structure, and from the starting structure too where the guess goes far. A few collinear magnetic orders are tried wherever a moment survives, and the relaxation keeps the starting symmetry unless such an order lowers it. All this is at 0 K, for perfectly ordered crystals, without zero-point energy, spin–orbit coupling or a Hubbard U."}, "structure": {"cell": {"a": 3.621, "b": 8.215, "c": 10.262}, "sites": [["Na", "2a", 0, 0.1283, 0], ["Ge", "2a", 0, 0.2082, 0.278], ["Ge", "2a", 0, 0.4955, 0.855], ["Ge", "2b", 0.5, 0.311, 0.5876], ["P", "2a", 0, 0.2563, 0.7251], ["P", "2b", 0.5, 0.125, 0.4169], ["P", "2b", 0.5, 0.4277, 0.9972]], "relaxed_in": "PBE+D3", "starting_structure": "a measured one from the Crystallography Open Database", "before_relaxation": {"space_group": "Pmc2_1", "cell": {"a": 3.628, "b": 8.407, "c": 10.332}, "sites": [["Na", "2a", 0, 0.13, 0], ["Ge", "2a", 0, 0.2058, 0.277], ["Ge", "2a", 0, 0.4969, 0.8549], ["Ge", "2b", 0.5, 0.3148, 0.588], ["P", "2a", 0, 0.2654, 0.7242], ["P", "2b", 0.5, 0.1288, 0.423], ["P", "2b", 0.5, 0.4323, 0.9948]]}}, "values": {"volume_Å3_per_atom": 21.8, "density_g_per_cm3": 3.63, "formation_energy_eV_per_atom": -0.182, "band_gap_eV": 1.01, "least_direct_gap_eV": 1.37, "magnetic_order": "none"}, "measured": ["Measured at 93 K: a = 3.628 Å, b = 8.407 Å and c = 10.332 Å (Feng et al., Dalton Transactions, 2011; COD 7017702). The relaxed volume is 3.1% smaller. In the measured cell, the relaxed fractional coordinates put every atom within 0.08 Å of its measured place."], "notes_on_the_results": {"notes": ["Relaxed NaGe₃P₃: space group Pmc2_1, 14 atoms in the primitive cell, 21.80 Å³ per atom, 3.63 g/cm³", "Neighbours: Na has 5 P (2 at 2.89, 1 at 3.01 and 2 at 3.05 Å) and 1 Ge at 2.93 Å. Ge1 has 2 P at 2.40 Å, 1 Ge at 2.56 Å and 1 Na at 2.93 Å. Ge2 has 3 P (1 at 2.37 and 2 at 2.39 Å) and 1 Ge at 2.56 Å [GeP₃, with angles of 98 and 99°]. Ge3 has 4 P (1 at 2.32 and 3 at 2.34 Å) [GeP₄ tetrahedron, angles 101 to 115°]. P1 has 3 Ge (2 at 2.34 and 1 at 2.37 Å) and 1 Na at 3.01 Å. P2 and P3 have 3 Ge at 2.32 to 2.40 Å and 2 Na at 2.89 to 3.05 Å. The shortest Na–Na distance is 3.62 Å.", "Formation energy: −0.182 eV per atom, from bcc Na (space group Im-3m), Ge (space group Fd-3m) and black P (space group Cmce; measured enthalpies usually start from red P or else from white P, which lies higher).", "Magnetism: no moments survive from a start with parallel spins.", "Band gap (PBE+D3): 1.01 eV, indirect, from the zone-boundary point k = (0, 0.5, 0) to the zone-boundary point k = (0.5, 0, 0). The least direct gap is 1.37 eV, at a point near k = (0, 0, 0.42). Here k is in the reciprocal axes of the conventional cell."]}, "run_times": {"this_calculation": ["PBE+D3 single point, 2 runs (14 atoms): 43 s (32 k-points, spin-polarised) and 50 s (120 k-points) on 4 vCPUs (Intel Xeon).", "PBE+D3 relaxation (14 atoms, 32 k-points, 9 steps): 54 s on 4 vCPUs (Intel Xeon).", "PBE+D3 single point with band energies, 3 runs (14 atoms, 40 k-points): from 27 s (bands at 14 k-points) to 51 s (bands at 65 k-points) on 4 vCPUs (Intel Xeon), summing to 1.9 min.", "s-dftd3, D3 dispersion energies at several volumes (14 atoms): 1 s on 4 vCPUs (AMD EPYC).", "Together these used 18 vCPU-minutes."]}}